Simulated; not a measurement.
{"formula": "BaPtO3", "space_group": "P6_3mc", "property": "band gap", "method": {"name": "HSE06, without phonons or spin–orbit coupling, but for the values that name the coupling", "program": "dft", "known_error": "We have no test on such crystals, and in our tests on nine compounds of Pd, Pt or Ir without moments, none an oxide, fluoride or chloride, HSE06 missed the measured gap by 0.3 eV on average, either way."}, "notes": ["If this gap lies between the filled and the empty d levels of Pt, excitations within that shell can absorb light far below it.", "HSE06's band edges were sought on its k-mesh, at points where the ground state's bands lie at or near their edges, and where its own levels pointed to a narrower gap. So a place that symmetry doesn't fix is usually taken from those bands, and is only rough.", "The change that spin–orbit coupling makes to the gap is from HSE06 made self-consistent with it.", "Coordinates of k are in the reciprocal axes of the conventional cell."], "caution": "The crystal's structure or ground state is in some doubt; see the notes after the results.", "structure": {"cell": {"a": 5.703, "c": 5.557}, "sites": [["Ba", "2b", "1/3", "2/3", 0], ["Pt", "2a", 0, 0, 0.1271], ["O", "6c", 0.1502, 0.8498, 0.3757]], "relaxed_in": "r²SCAN", "starting_structure": "a calculated one from the Alexandria database"}, "values": {"band_gap_eV": 3.73, "gap_type": "indirect", "valence_top_at": "M", "conduction_bottom_at": "near k = (0.5, 0, 0.41)", "least_direct_gap_eV": 3.79, "least_direct_gap_at": "M", "band_gap_with_spin_orbit_eV": 3.57, "least_direct_gap_with_spin_orbit_eV": 3.61}, "ground_state": {"method": "r²SCAN", "program": "dft", "energy_above_hull_meV_per_atom": 23, "band_gap_eV": 2.4, "band_gap_with_spin_orbit_eV": 2.23, "magnetic_order": "none"}, "notes_on_the_results": {"notes": ["The remaining notes are on the crystal's structure and ground state.", "The crystal lies 23 meV per atom above another structure of this formula, one built by analogy with a form of BaMnO₃, in space group P6_3cm."]}, "run_times": {"this_property": ["HSE06 single point with band energies, 2 runs (10 atoms, bands at 3 k-points): 14 s (3×3×3 k-mesh) and 26 s (4×4×4 k-mesh) on 16 vCPUs.", "HSE06+SOC single point with band energies (10 atoms, 3×3×3 k-mesh, bands at 3 k-points): 2.7 min on 16 vCPUs (Intel Xeon).", "Together these used 54 vCPU-minutes."]}}